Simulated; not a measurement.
{"formula": "NaLi3Zr2S6", "space_group": "C2/m", "property": "electric field gradients and quadrupole couplings", "method": {"name": "r²SCAN", "program": "dft", "known_error": "In our tests on 74 crystals, 83 quadrupole couplings of various elements lay typically 10% from the measured ones, and within 25% four times in five, though small ones can be far off."}, "notes": ["The gradients are for atoms at rest. Vzz is the tensor's principal value of largest size. A coupling is the size of eQVzz/h, for the isotope's tabulated quadrupole moment Q (Stone, IAEA, INDC(NDS)-0833, 2021). A site's number counts its element's sites in the structure's order.", "The remaining notes are on the crystal's structure and ground state.", "The gap in r²SCAN is typically 20 to 30% too narrow, by our tests."], "caution": "Some of these results are doubtful; see the notes after them.", "structure": {"cell": {"a": 16.221, "b": 3.728, "c": 7.66, "beta": 102.41}, "sites": [["Na", "2a", 0, 0, 0], ["Li", "2c", 0, 0, 0.5], ["Li", "4i", 0.3392, 0, 0.1697], ["Zr", "4i", 0.3443, 0, 0.6728], ["S", "4i", 0.1707, 0, 0.5721], ["S", "4i", 0.1763, 0, 0.1089], ["S", "4i", 0.4954, 0, 0.7317]], "relaxed_in": "r²SCAN", "starting_structure": "a calculated one from the Alexandria database"}, "values": {"sites": {"Na": {"Vzz_1e21_V_per_m2": -0.33, "asymmetry": 0.95, "Vzz_axis": "at 44° to its shortest bond (to S)", "isotope": "23Na", "quadrupole_coupling_size_MHz": 0.828, "highest_NQR_line_MHz": 0.472}, "Li1": {"Vzz_1e21_V_per_m2": 0.098, "asymmetry": 0.04, "isotope": "7Li", "quadrupole_coupling_size_MHz": 0.095, "highest_NQR_line_MHz": 0.047}, "Li2": {"Vzz_1e21_V_per_m2": -0.1, "asymmetry": 0.04, "isotope": "7Li", "quadrupole_coupling_size_MHz": 0.096, "highest_NQR_line_MHz": 0.048}, "Zr": {"Vzz_1e21_V_per_m2": -2.94, "asymmetry": 0.27, "isotope": "91Zr", "quadrupole_coupling_size_MHz": 12.5, "highest_NQR_line_MHz": 3.7}, "S1": {"Vzz_1e21_V_per_m2": -1.28, "asymmetry": 0.53, "isotope": "33S", "quadrupole_coupling_size_MHz": 2.15, "highest_NQR_line_MHz": 1.12}, "S2": {"Vzz_1e21_V_per_m2": -2.98, "asymmetry": 0.1, "isotope": "33S", "quadrupole_coupling_size_MHz": 5.01, "highest_NQR_line_MHz": 2.51}, "S3": {"Vzz_1e21_V_per_m2": 0.95, "asymmetry": 0.86, "isotope": "33S", "quadrupole_coupling_size_MHz": 1.6, "highest_NQR_line_MHz": 0.895}}}, "ground_state": {"method": "r²SCAN", "program": "dft", "energy_above_hull_meV_per_atom": 42, "magnetic_order": "none"}, "notes_on_the_results": {"notes": ["Where the asymmetry is near 1, Vzz's sign and axis say little."]}, "run_times": {"this_property": ["r²SCAN single point with electric field gradients (12 atoms, 200 k-points): 26 s on 4 vCPUs (Intel Xeon)."]}}